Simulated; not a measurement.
{"formula": "NiCl2", "space_group": "R-3m", "property": "the electronic and static permittivities, Born charges and optical vibrations at Γ", "method": {"name": "the dielectric response, starting from the crystal as relaxed in PBE", "program": "our DFT code", "run_in": "PBE", "as_run": ["Our DFT code calculated the response to a field and the vibrations at Γ by perturbation theory in PBE, for the relaxed crystal, in its magnetic order."], "by_quantity": ["birefringence: PBE, of the electrons alone, at long wavelengths; in size", "refractive index: PBE, of the electrons alone, at long wavelengths"], "in_general": "Perturbation theory gives the electronic permittivity and, except in most magnets, the Born charges. Where it can't take the ground state's functional, another stands in. Harmonic vibrations give the ions' part. Against measurements, r²SCAN's electronic permittivity was typically 5% off (HSE06's 2%), at worst 31% high or 66% low, and the top frequency 3%. Across 120 crystals, r²SCAN's static permittivity was typically 4% off below 20, and 21% above. Our DFT code gives the electrons' response and force constants. A repeat uses VASP. Our own scripts take slopes where runs give only forces or Berry phases, impose symmetry and sum rules, find the modes, and apply Gonze and Lee's formulas.", "caveats": ["In our tests r²SCAN's ε∞ was 7% above measurement in GaAs, but 29% in Cu₂O, whose band edge has d states."]}, "notes": ["Our DFT code calculated the response to a field and the vibrations at Γ by perturbation theory in PBE, for the relaxed crystal, in its magnetic order."], "caution": "Some of these results are doubtful; see the notes after them.", "structure": {"cell": {"a": 3.494, "c": 20.014}, "sites": [["Ni", "3a", 0, 0, 0], ["Cl", "6c", 0, 0, 0.268]], "relaxed_in": "PBE", "starting_structure": "a measured one from the Crystallography Open Database"}, "values": {"electronic_permittivity": 4.19, "static_permittivity": 5.7, "refractive_index": 2.048, "birefringence": 0.621, "lowest_optical_vibration_at_Γ_in_cm⁻¹": 160, "highest_vibration_at_Γ_without_the_longitudinal_shift_in_cm⁻¹": 253, "highest_vibration_at_Γ_with_the_longitudinal_shift_in_cm⁻¹": 260}, "notes_on_the_results": {"notes": ["Electronic permittivity ε∞, with the ions held: 4.99 in the plane of a and b and 2.60 along c, with a mean of 4.19. Well below the gap and above the vibrations, the mean gives a refractive index of 2.048, and the birefringence is 0.621, with the lower index for a field along c. In PBE, whose gaps are usually too narrow, the least direct gap is only 1.39 eV, so the index and the figures that follow from it may be too large. In our tests r²SCAN's ε∞ was 7% above measurement in GaAs, but 29% in Cu₂O, whose band edge has d states.", "Born charges in e, as means over directions: Ni +1.61 (principal values +0.66, +2.09 and +2.09), Cl −0.81 (principal values −1.05, −1.05 and −0.33).", "Static permittivity, with the ions free and the cell held: 7.19 in the plane of a and b and 2.75 along c, with a mean of 5.71. Of the 1.51 that the ions add to the mean, 1.46 comes from the vibration at 208 cm⁻¹ (kinetic energy 55% Ni and 45% Cl). The polar vibrations' mean frequency, weighted by what each adds and taken over inverse squares, is 209 cm⁻¹.", "Optical vibrations at Γ, without the longitudinal shift, in cm⁻¹: 160 (×2), 208* (×2), 245, 253*. Those marked * are infrared-active. The lowest one's kinetic energy is 100% Cl, and the highest one's 55% Ni and 45% Cl. With the field that a long polar wave brings, the highest frequency in any direction is 260 cm⁻¹."], "on_the_method": {"caveats": ["In PBE, whose gaps are usually too narrow, the least direct gap is only 1.39 eV, so the index and the figures that follow from it may be too large."]}}, "run_times": {"this_calculation": ["Our DFT code, PBE DFPT Γ-point phonons, permittivity and Born charges with their ground state (6 atoms, 196 k-points, 448-point k-mesh for the field's response in a reduced basis, spin-polarised): 2.8 min on 16 vCPUs (AMD EPYC)."]}}